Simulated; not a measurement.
{"formula": "Ag2CuAsS4", "space_group": "I-4", "property": "point defect", "of": {"defect": "Ag vacancy", "site": ["Ag", "2c", 0, 0.5, 0.25]}, "method": {"name": "HSE06 supercell at one k-point, with the atoms held where r²SCAN left them after a search in PBEsol, and corrected for its size", "program": "VASP 6.6.1, with our DFT code for the band gap and the permittivities, and pydefect 0.10.1 for the correction"}, "notes": ["A shallow level's depth isn't the hybrid's own, since the model takes its mass and permittivity from the study in r²SCAN.", "The remaining notes are on the crystal's structure and ground state.", "r²SCAN puts Cu's and Ag's filled d levels too high, so such a compound's gap is typically 0.6 to 1.1 eV too narrow, and can close."], "caution": "Some of these results are doubtful; see the notes after them.", "values": {"host_band_gap_eV": 1.34, "stable_charges": [0, -1], "transition_levels": [{"charges": "0/-1", "above_valence_band_eV": 0.1, "below_conduction_band_eV": 1.24, "kind": "shallow acceptor"}]}, "structure": {"cell": {"a": 5.696, "c": 10.343}, "sites": [["Ag", "2a", 0, 0, 0], ["Ag", "2c", 0, 0.5, 0.25], ["Cu", "2b", 0, 0, 0.5], ["As", "2d", 0, 0.5, 0.75], ["S", "8g", 0.2045, 0.7426, 0.6251]], "relaxed_in": "r²SCAN", "starting_structure": "a calculated one from the Alexandria database"}, "ground_state": {"method": "r²SCAN", "program": "our DFT code", "energy_above_hull_meV_per_atom": 13, "magnetic_order": "none"}, "notes_on_the_results": {"notes": ["Charges from +1 to −1 were calculated, in a supercell of 48 atoms whose images lie 10.4 Å apart. There, at one mean-value k-point, away from Γ, VASP relaxed seven defect structures with PBEsol, and then, with r²SCAN, the best at each charge that the defect held. A relaxation stops, often at its first step in the second functional, once it is predicted to gain under 4 meV more in the first or 8 meV in the second, and that gain is counted. One that runs out of steps may have up to 50 meV left. The size correction (after Kumagai and Oba) uses a static permittivity taken as 12.3 to 12.5 by axis. In our DFT code's perturbation theory with r²SCAN a polar vibration is too near zero in frequency to fix the permittivity, and that vibration is taken as real and very soft. Of two sites it is on the one that is lowest at a charge of −1, by 0.13 eV in PBEsol. Its other charges were started only there, and on another site its levels may differ.", "VASP then ran HSE06 on two of the defect's structures and on the perfect cell, with the atoms held. Those are the states that were stable in r²SCAN or might become so, and the hybrid hasn't tested any other charge. The valence-band top is the perfect cell's highest level, moved by r²SCAN's step from its k-point to the true top, and the gap of 1.3 eV is HSE06's by our DFT code.", "As the Fermi level rises through the gap, the defect's charge goes from 0 to −1. (0/−1) is shallow: no deeper state of its hole was found, and a hydrogen-like model with a calculated band mass of 1.1 free-electron masses binds it by roughly 0.097 eV. No positive state was found to be stable in the gap.", "Counting from the valence-band top, the study from r²SCAN's energies, in the same gap, has (0/−1) shallow, about 0.097 eV from the valence-band top by a hydrogen-like model.", "At a charge of −1, its 4 nearest S (at first 2.58 Å away) move about 0.1 Å inwards.", "In HSE06 some of the charge is in a band at a charge of 0, so that state is left out.", "These further numbers aren't settled. A state at a charge of 0 isn't counted, since some of the charge is in a band. If it is counted, then by HSE06's own states, at 0 and −1, (0/−1) lies 0.12 eV above the valence-band top. The energy of so spread a hole depends on the cell. At its one k-point, the perfect crystal's highest filled level lies 0.12 eV below the valence-band top, and the hole gains up to 0.13 eV by exchange with itself."], "on_the_method": {"known_error": "This sort of defect wasn't checked systematically, but donors' levels deeper than 0.1 eV were 0.3 eV from measured ones on average, and anion vacancies' 0.5 eV."}}, "run_times": {"this_property": ["Our DFT code, r²SCAN single point (8 atoms, 4×4×4 k-mesh): 7 s on 4 vCPUs (AMD EPYC).", "Our DFT code, HSE06 single point with band energies (8 atoms, 5×5×5 k-mesh, bands at 3 k-points): 78 s on 16 vCPUs (AMD EPYC).", "Our DFT code, r²SCAN single point with band energies (8 atoms, 5×5×5 k-mesh, bands at 4 k-points): 7 s on 4 vCPUs (AMD EPYC).", "Our DFT code, r²SCAN DFPT Γ-point phonons, permittivity and Born charges with their ground state (8 atoms, 245 k-points, 9×9×9 k-mesh for the density and further k-points of its own for the field's response): 98 s on 16 vCPUs (AMD EPYC).", "pydefect, finite-size charge corrections, 7 runs: 2 to 3 s each on 4 vCPUs (AMD EPYC), summing to 18 s.", "Its runs, timed or not, include those on the perfect crystal, and the semilocal search for the defect's structures."]}}